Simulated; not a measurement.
{"formula": "SrTa2O6", "space_group": "Pnma", "property": "refractive index and optical absorption", "method": {"name": "r²SCAN by independent particles, moved to HSE06's gap, without excitons, local fields, phonons or spin–orbit coupling", "program": "dft", "known_error": "In our tests on 54 crystals with direct gaps over 1.2 eV, it missed the refractive index measured below the gap by 3% on average, while Abbe numbers were about a quarter too high, and absorption near the edge was often only half the measured."}, "notes": ["The onsets share the error of HSE06's gap. In our tests on 35 oxides of early transition metals to which it gave over 4 eV, HSE06's gap was always wider than the measured one, mostly an edge of absorption, by 1.0 eV on average.", "The remaining notes are on the crystal's structure and ground state.", "In a wide-gap oxide of Ti, V, Nb, Ta, Mo or W, the gap in r²SCAN is typically 0 to 15% below the measured edge of absorption, by our tests."], "structure": {"cell": {"a": 11.044, "b": 7.639, "c": 5.625}, "sites": [["Sr", "4c", 0.0395, 0.25, 0.0378], ["Ta", "8d", 0.1425, 0.5043, 0.5355], ["O", "4c", 0.1459, 0.25, 0.4699], ["O", "4c", 0.3702, 0.25, 0.1384], ["O", "8d", 0.0242, 0.5336, 0.2819], ["O", "8d", 0.2135, 0.0488, 0.859]], "relaxed_in": "r²SCAN", "starting_structure": "a measured one from the Crystallography Open Database"}, "values": {"refractive_index_at_long_wavelengths": 2.05, "electronic_permittivity": 4.22, "refractive_index_at_589_nm": 2.1, "refractive_index_at_589_nm_by_polarisation": {"along a": 2.09, "along b": 2.16, "along c": 2.05}, "birefringence_at_long_wavelengths": 0.091, "birefringence_at_589_nm": 0.108, "abbe_number": 31, "onset_of_direct_absorption_at_1_per_μm_eV": 5.13, "onset_above_band_gap_eV": 0.27, "onset_of_direct_absorption_at_10_per_μm_eV": 5.27, "direct_absorption_at_589_nm_per_μm": 0, "efficiency_of_an_ideal_solar_cell_0.5_μm_thick_by_direct_absorption_percent": 0.0}, "ground_state": {"method": "r²SCAN", "program": "dft", "energy_above_hull_meV_per_atom": 0, "magnetic_order": "none"}, "notes_on_the_results": {"notes": ["Every transition is moved up by 1.03 eV, which makes the least direct gap 4.86 eV, as in HSE06. That is also its band gap.", "The transition across r²SCAN's least direct gap, at Γ, is forbidden or nearly so: its Kane energy 2|p|²/m is under 0.01 eV. The first transition at that point whose mean Kane energy is 1 eV or more lies 0.36 eV higher.", "Some polarisation reaches 1 per μm at 5.02 eV, and at 5.39 eV all of them do, a spread of 0.37 eV. By axis, it is first reached at 5.29 eV along a, 5.02 eV along b and 5.39 eV along c.", "Up to 12 eV, the mean ε₂, smoothed, has peaks of 7.4 at 7.5 eV and 4.9 at 11.4 eV."]}, "run_times": {"this_property": ["HSE06 single point (36 atoms, 18 k-points): 2.3 min on 16 vCPUs (AMD EPYC).", "r²SCAN single point with independent-particle optics, 2 runs (36 atoms, 36 k-points): 35 s (1 k-point for the optics, 121 empty bands) and 19 min (164 empty bands) on 4 vCPUs (AMD EPYC).", "Together these used 1.9 vCPU-hours."]}}